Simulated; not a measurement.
{"series": "Capture at the levels of P_Si–v_Si in 4H-SiC", "what_changes": "the charge", "about": "These values are gathered from the members' own records, and the series may have further members that aren't given here. A pair of members is compared in the methods that have both. The methods disagree on it if two put it in opposite orders, each by more than any stated margin, and it's otherwise too close to tell if one is within that margin. Signs are counted likewise. A percentage is null where the mean size is within the margin. Agreement between methods doesn't show that they're right.", "quantities": [{"quantity": "the level above the valence band, in eV", "methods_and_checks": ["DFT, in supercells of 120 to 224 sites, with the screened hybrid HSE06, r²SCAN with 1/ε∞ of exact exchange (DD-r²SCAN), the middle-range hybrid HISS and plain r²SCAN. Each has its own band edges and its own curves, along the line between the two charges' minima. A small v is a vacancy. HSE06's levels passed their lab check, missing 55 measured ones, mostly in Si, Ge and GaN, by 0.13 eV on average (10% of the gap), while HISS's and r²SCAN's failed it. HSE06's differences within a host missed by 0.14 eV, nearly their own mean size, its only three in oxides were about 0.4 eV too shallow, and no gate oxide or silicon nitride was checked."], "members": [{"member": "(+1/0)", "note": "It lies on the hexagonal site of Si and the quasi-cubic site of Si. Its own record has further notes. The search for starts, in HSE06 or r²SCAN, met a state well under its own lowest P_Si–v_Si(+1), at this charge or another, in which the host had rearranged further or another defect had formed. That state wasn't taken as a start.", "HSE06": 0.77, "DD-r²SCAN": 0.96, "HISS": 1.19}, {"member": "(-1/-2)", "note": "It lies on the hexagonal site of Si and the quasi-cubic site of Si. Its own record has further notes.", "HSE06": 2.31, "DD-r²SCAN": 2.49, "HISS": 2.66, "r²SCAN": 1.96}, {"member": "(-2/-3)", "note": "It lies on the hexagonal site of Si and the quasi-cubic site of Si. Its own record has further notes.", "HSE06": 2.72, "DD-r²SCAN": 2.92, "HISS": 3.11, "r²SCAN": 2.38}]}, {"quantity": "the mean of the two charges' relaxation energies, in eV", "methods_and_checks": ["DFT, in supercells of 120 to 224 sites, with the screened hybrid HSE06, r²SCAN with 1/ε∞ of exact exchange (DD-r²SCAN), the middle-range hybrid HISS and plain r²SCAN. Each has its own band edges and its own curves, along the line between the two charges' minima. A small v is a vacancy. These missed their lab check: 20 in HSE06, mostly in GaN, were too large by 0.17 eV on average (53% of their mean), as an offset and not a factor, though changes within a host were good to 28%."], "members": [{"member": "(+1/0)", "note": "It lies on the hexagonal site of Si and the quasi-cubic site of Si. Its own record has further notes.", "HSE06": 0.27, "DD-r²SCAN": 0.29, "HISS": 0.36, "r²SCAN": 0.24}, {"member": "(-1/-2)", "note": "It lies on the hexagonal site of Si and the quasi-cubic site of Si. Its own record has further notes.", "HSE06": 0.32, "DD-r²SCAN": 0.36, "HISS": 0.43, "r²SCAN": 0.28}, {"member": "(-2/-3)", "note": "It lies on the hexagonal site of Si and the quasi-cubic site of Si. Its own record has further notes.", "DD-r²SCAN": 0.41, "HISS": 0.47, "r²SCAN": 0.31}]}, {"quantity": "the classical barrier to capturing an electron, in eV, where the level is in the gap and the curves give one under 2.5", "methods_and_checks": ["DFT, in supercells of 120 to 224 sites, with the screened hybrid HSE06, r²SCAN with 1/ε∞ of exact exchange (DD-r²SCAN), the middle-range hybrid HISS and plain r²SCAN. Each has its own band edges and its own curves, along the line between the two charges' minima. A small v is a vacancy. These missed their lab check: half of 16 in HSE06 were 0.12 to 2.3 eV where the measured activation energy is under 0.09, so a high one doesn't show that the real capture is slow."], "members": [{"member": "(+1/0)", "note": "It lies on the hexagonal site of Si and the quasi-cubic site of Si. Its own record has further notes. HSE06's is over 2.5."}, {"member": "(-1/-2)", "note": "It lies on the hexagonal site of Si and the quasi-cubic site of Si. Its own record has further notes. HSE06's is 0.2 to 0.4, by where the extension begins. DD-r²SCAN's and HISS's rest on an extended curve. In HSE06 the range of the electron's barrier includes an extension from a point at which two orbitals seem to mix, which tends to be too high. In r²SCAN the carrier moves to other atoms on the way to the conduction band, and the curves follow it."}, {"member": "(-2/-3)", "note": "It lies on the hexagonal site of Si and the quasi-cubic site of Si. Its own record has further notes.", "HSE06": 0.0, "DD-r²SCAN": 0.01, "HISS": 0.0, "r²SCAN": 0.01}]}]}